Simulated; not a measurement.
{"formula": "ZrCoPtIn", "space_group": "F-43m", "property": "plasma frequency and Fermi velocity", "method": {"name": "r²SCAN", "program": "The DFT code and BoltzTraP2 26.3.1", "known_error": "In our tests on 28 metals, its plasma frequencies missed the measured ones by 13% in the median and were mostly too high, most of all in the magnets Fe and FeSn, at 1.7 and 2.6 times the measured."}, "notes": ["BoltzTraP2 interpolated the bands from 144 irreducible k-points. The sums over the Fermi surface are at 300 K, without spin–orbit coupling, averaged over magnetic domains. The plasma frequency is Drude's, unscreened. All electrons are taken to have one mean free path λ, which isn't calculated. Correlations that make electrons heavier are left out.", "These are the figures of the magnetic order that is given, and can change much with that order.", "The remaining notes are on the crystal's structure and ground state.", "r²SCAN puts the magnetic metals Cr, Fe and Co too low in energy beside many of their compounds, so one that has been made can seem unstable, most of all where that element is among its competing phases.", "r²SCAN can give a metal moments that are too large, or that the real one lacks, and can choose the wrong order."], "caution": "The crystal's structure or ground state is in some doubt; see the notes after the results.", "values": {"plasma_frequency_eV": 2.83, "rms_fermi_velocity_1e5_m_per_s": 4.39, "resistivity_times_mean_free_path_1e-16_ohm_m2": 27.4}, "structure": {"cell": {"a": 6.487}, "sites": [["Zr", "4a", 0, 0, 0], ["Co", "4c", 0.25, 0.25, 0.25], ["Pt", "4d", 0.75, 0.75, 0.75], ["In", "4b", 0.5, 0.5, 0.5]], "relaxed_in": "r²SCAN", "starting_structure": "a calculated one from the Open Quantum Materials Database"}, "ground_state": {"method": "r²SCAN", "program": "dft", "energy_above_hull_meV_per_atom": 37, "magnetic_order": "antiferromagnetic", "kind_of_order_is_decided_in_this_method": false}, "notes_on_the_results": {"notes": ["On their own k-mesh, these sums have 0.27 states per eV and atom at the Fermi level.", "The remaining notes are on the crystal's structure and ground state.", "The magnetic order is undecided, since the lowest states are too close to rank with confidence."]}, "run_times": {"this_property": ["r²SCAN single point with band energies, 3 runs (8 atoms, 1,728 k-points, spin-polarised): from 23 s (bands at 144 k-points) to 31 s (bands at 320 k-points) on 16 vCPUs (AMD EPYC), summing to 78 s.", "BoltzTraP2, band interpolation and Boltzmann transport, 2 runs (8 atoms, 10 bands): 5 s (60 irreducible k-points) and 6 s (144 irreducible k-points) on 4 vCPUs (Intel Xeon).", "Together these used 22 vCPU-minutes."]}}